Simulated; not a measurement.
{"formula": "K2TlAs", "space_group": "P2_1/m", "property": "spin–orbit splittings at the band edges", "method": {"name": "r²SCAN with spin–orbit coupling", "program": "dft", "known_error": "In our tests on 11 semiconductors with no atom heavier than tellurium, r²SCAN's split-off energies were typically 5% under the measured ones (in Carrier and Wei, arXiv:cond-mat/0403409), while its gaps are usually too narrow, and its spin splittings have had only one test against measurement (Sakano et al., arXiv:1205.3005)."}, "notes": ["The bands, and so the gap, were made self-consistent with spin–orbit coupling, with no atom moved.", "The crystal has an inversion, which with time reversal keeps every level twofold, so no band's spins are split.", "Coordinates of k are in the reciprocal axes of the conventional cell.", "The remaining notes are on the crystal's structure and ground state.", "Without spin–orbit coupling, a narrow gap in r²SCAN+rVV10 of a compound of Sb, Te, Hg or Tl can be too wide as well as too narrow."], "values": {"r²SCAN_gap_without_the_coupling_eV": 0.72, "r²SCAN_gap_with_the_coupling_eV": 0.71, "valence_top_at": "near k = (0.38, 0.01, 0.14)", "conduction_bottom_at": "near k = (0.33, 0, −0.1)", "valence_spin_splitting_meV": 0, "valence_spin_splitting_coefficient_α_eV_Å": 0, "conduction_spin_splitting_meV": 0, "conduction_spin_splitting_coefficient_α_eV_Å": 0}, "structure": {"cell": {"a": 6.92, "b": 4.406, "c": 9.639, "beta": 109.54}, "sites": [["K", "2e", 0.1989, 0.25, 0.4179], ["K", "2e", 0.7465, 0.25, 0.9337], ["Tl", "2e", 0.6387, 0.25, 0.2758], ["As", "2e", 0.1499, 0.25, 0.7848]], "relaxed_in": "r²SCAN+rVV10", "starting_structure": "a calculated one from the Alexandria database"}, "ground_state": {"method": "r²SCAN+rVV10", "program": "dft", "energy_above_hull_meV_per_atom": 0, "magnetic_order": "none"}, "notes_on_the_results": {"notes": ["Without the coupling, neither edge is a threefold level that lies clear of the other bands, so no split-off energy is given."]}, "run_times": {"this_property": ["r²SCAN single point, 2 runs (8 atoms): 7 s (36 k-points) and 16 s (140 k-points) on 4 vCPUs (Intel Xeon).", "r²SCAN single point with band energies (8 atoms, 96 k-points, bands at 120 k-points): 7 s on 16 vCPUs (AMD EPYC).", "r²SCAN single point with band energies, 3 runs (8 atoms, 96 k-points): from 15 s (bands at 9 k-points) to 22 s (bands at 50 k-points) on 4 vCPUs (Intel Xeon), summing to 55 s.", "r²SCAN+SOC single point with band energies (8 atoms, 48 k-points, with a search for the band edges over many further k-points): 8 s on 16 vCPUs (AMD EPYC).", "Together these used 9.2 vCPU-minutes."]}}